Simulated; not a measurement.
{"formula": "C18H20N4O8", "space_group": "P-1", "property": "band gap under pressure", "method": {"name": "r²SCAN+rVV10, from cells of slightly less and more volume with the shape and atoms relaxed, at 0 K", "program": "dft", "known_error": "In our tests of r²SCAN on nine mostly stiff crystals without moments, the gap's dE/d ln V was on average 1.0 eV from the measured one and its dE/dP 7 meV per GPa, though a soft crystal's error per GPa can be many times that."}, "notes": ["Its molecules, chains or layers are only weakly bound to one another, so the modulus, and any slope per GPa, is rough.", "The remaining notes are on the crystal's structure and ground state.", "In a crystal of molecules, the gap in r²SCAN+rVV10 was typically 35 to 45% narrower than by G₀W₀ in our tests."], "caution": "The crystal's structure or ground state is in some doubt; see the notes after the results.", "values": {"gap_slope_with_pressure_meV_per_GPa": -124, "gap_slope_with_log_volume_eV": 1.64, "least_direct_gap_slope_with_log_volume_eV": 1.53, "hydrostatic_bulk_modulus_GPa": 13.3}, "structure": {"cell": {"a": 6.817, "b": 7.168, "c": 9.855, "alpha": 92.35, "beta": 92.33, "gamma": 112.33}, "sites": [["C", "2i", -0.0239, 0.2596, 0.0071], ["C", "2i", 0.0683, 0.1153, 0.7601], ["C", "2i", 0.1354, 0.8893, 0.221], ["C", "2i", 0.1149, 0.6307, 0.6092], ["C", "2i", 0.1794, 0.8153, 0.0977], ["C", "2i", 0.203, 0.5006, 0.5275], ["C", "2i", 0.1771, 0.2619, 0.9858], ["C", "2i", 0.2268, 0.1926, 0.8633], ["C", "2i", 0.3084, 0.9608, 0.3315], ["H", "2i", -0.0574, 0.3136, 0.1039], ["H", "2i", 0.0334, 0.5485, 0.6953], ["H", "2i", 0.1058, 0.0622, 0.6638], ["H", "2i", 0.1889, 0.1561, 0.4231], ["H", "2i", 0.2414, 0.7729, 0.6465], ["H", "2i", 0.3368, 0.8185, 0.0836], ["H", "2i", 0.2899, 0.5816, 0.443], ["H", "2i", 0.3087, 0.4556, 0.5929], ["H", "2i", 0.385, 0.1995, 0.8467], ["H", "2i", 0.402, 0.122, 0.5115], ["O", "2i", 0.0332, 0.3193, 0.4739], ["O", "2i", 0.2993, 0.4144, 0.2004], ["O", "2i", 0.4505, 0.8919, 0.3317], ["O", "2i", 0.4899, 0.6822, 0.9159], ["N", "2i", 0.3016, 0.0954, 0.4265], ["N", "2i", 0.3401, 0.3372, 0.0977]], "relaxed_in": "r²SCAN+rVV10", "starting_structure": "a measured one from the Crystallography Open Database"}, "ground_state": {"method": "r²SCAN+rVV10", "program": "dft", "energy_above_hull_meV_per_atom": 334, "band_gap_eV": 2.02, "magnetic_order": "none"}, "notes_on_the_results": {"notes": ["With 2% less and more volume (steps of 0.02 in ln V), and the shape and atoms relaxed, the pressure changes by +0.29 and −0.24 GPa, which is a bulk modulus of 13.3 GPa. Each 1% of volume changes a by 0.28%, b by 0.31% and c by 0.34%, and the angles too.", "The r²SCAN+rVV10 gap changes by −33 meV when squeezed and by +33 meV when stretched, so dE/d ln V is 1.64 eV and dE/dP is −123.7 meV per GPa.", "The least direct gap changes by −30 meV when squeezed and by +31 meV when stretched, so its dE/d ln V is 1.53 eV and its dE/dP is −115.4 meV per GPa.", "The remaining notes are on the crystal's structure and ground state.", "The crystal's relaxation moved far from the starting structure.", "Its volume ends 6% smaller than in the measured structure from which it began. The calculation leaves out thermal and zero-point expansion."]}, "run_times": {"this_property": ["r²SCAN+rVV10 relaxation in a fixed cell, 11 runs (50 atoms, 100 k-points): from 37 s (1 step) to 2.3 min (11 steps) on 16 vCPUs (Intel Xeon), summing to 15 min.", "r²SCAN+rVV10 single point with band energies, 3 runs (50 atoms, 24 k-points, bands at 48 k-points): 13 to 27 s each on 16 vCPUs (Intel Xeon), summing to 55 s.", "Together these used 4.4 vCPU-hours."]}}